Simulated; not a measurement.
{"formula": "Mg2V2O7", "space_group": "P2_1/c", "property": "point defect", "of": {"defect": "Mo on V's site", "site": ["V", "4e", 0.3595, 0.7419, 0.0308]}, "method": {"name": "HSE06 supercell at one k-point, with the atoms held where r²SCAN left them after a search in PBEsol, and corrected for its size", "program": "VASP 6.6.1, with our DFT code for the band gap and the permittivities, and pydefect 0.10.1 for the correction"}, "notes": ["Charges from +1 to −1 were calculated, in a supercell of 88 atoms whose images lie 10.5 Å apart. There, at one mean-value k-point, away from Γ, VASP relaxed eleven defect structures with PBEsol, and then, with r²SCAN, the best at each charge that the defect held. A relaxation stops, often at its first step in the second functional, once it is predicted to gain under 4 meV more in the first or 8 meV in the second, and that gain is counted. One that runs out of steps may have up to 50 meV left. The size correction (after Kumagai and Oba) uses a static permittivity of 7.2 to 9.2 by axis. Of two sites it is on the one that is lowest at a charge of +1, by 0.07 eV in PBEsol. Its other charges were started only there, and on another site its levels may differ.", "Only the nearest neighbours are listed, so longer bonds may be left out.", "In such a compound of V, HSE06's gap may be too wide as well as too narrow, and the levels' depths err with it.", "The remaining notes are on the crystal's structure and ground state.", "In our tests on thirteen oxides of pentavalent V, the gap in r²SCAN was from 13% narrower than the measured one to 30% wider, and more often wider."], "caution": "Some of these results are doubtful; see the notes after them.", "values": {"host_band_gap_eV": 4.78, "stable_charges": [1, 0], "further_charges_may_be_stable": true, "transition_levels": [{"charges": "+1/0", "above_valence_band_eV": 3.77, "below_conduction_band_eV": 1.02}]}, "structure": {"cell": {"a": 6.602, "b": 8.388, "c": 9.457, "beta": 100.71}, "sites": [["Mg", "4e", 0.1469, 0.1215, 0.4637], ["Mg", "4e", 0.3077, 0.1105, 0.1811], ["V", "4e", 0.1931, 0.02, 0.8143], ["V", "4e", 0.3595, 0.7419, 0.0308], ["O", "4e", 0.0288, 0.0781, 0.2472], ["O", "4e", 0.149, 0.6216, 0.9956], ["O", "4e", 0.1718, 0.1309, 0.9598], ["O", "4e", 0.2519, 0.1406, 0.6845], ["O", "4e", 0.3226, 0.6278, 0.652], ["O", "4e", 0.3917, 0.6297, 0.3767], ["O", "4e", 0.4295, 0.1307, 0.399]], "relaxed_in": "r²SCAN", "starting_structure": "a measured one from the Crystallography Open Database"}, "ground_state": {"method": "r²SCAN", "program": "our DFT code", "energy_above_hull_meV_per_atom": 0, "magnetic_order": "none"}, "notes_on_the_results": {"notes": ["VASP then ran HSE06 on three of the defect's structures and on the perfect cell, with the atoms held. Those are the states that were stable in r²SCAN or might become so, with any other spin that lay lowest in PBEsol but that neither of the two could hold, and the hybrid hasn't tested any other charge. The valence-band top is the perfect cell's highest level, moved by r²SCAN's step from its k-point to the true top, and the gap of 4.8 eV is HSE06's by our DFT code.", "As the Fermi level rises through the gap, the defect's charge goes from +1 to 0. (+1/0) lies 3.77 eV above the valence-band top and 1.02 eV below the conduction-band bottom. No negative state was found to be stable in the gap (though the crossing (0/−1) lies only 0.31 eV inside the conduction band).", "Counting from the valence-band top, the study from r²SCAN's energies, in the same gap, has (+1/0) at 3.63 eV.", "At a charge of +1, it has 4 O at 1.70 to 1.87 Å, where V had 4 O at 1.64 to 1.86 Å. At a charge of 0, with one unpaired electron and 60% of the atoms' spin on one Mo, it has 4 O at 1.74 to 1.91 Å, where V had 4 O at 1.64 to 1.86 Å.", "At a charge of 0, HSE06 leaves a force of 1.0 eV/Å, net of any in the perfect cell, on an atom, so that state might gain up to some tenths of an eV by relaxing.", "Where Mo has a partly filled d or f shell, its levels are less sure, since its structures and spins come from semilocal functionals, and a hybrid too can misplace such a shell. At a charge of −1 the extra electrons spread widely from each of the search's usual starting structures that settled in PBEsol, whose conduction band lies too low. A DX centre isn't ruled out."], "on_the_method": {"known_error": "Twenty donors' levels were 0.13 eV from measured ones on average, but the eight deeper than 0.1 eV were 0.3 off and the worst 1.2."}}, "run_times": {"this_property": ["Our DFT code, r²SCAN single point (44 atoms, 24 k-points): 8 s on 16 vCPUs (AMD EPYC).", "Our DFT code, HSE06 single point with band energies (44 atoms, 12 k-points, bands at 3 k-points): 3.8 min on 16 vCPUs (AMD EPYC).", "Our DFT code, r²SCAN single point with band energies (44 atoms, 36 k-points, bands at 4 k-points): 12 s on 16 vCPUs (AMD EPYC).", "Our DFT code, r²SCAN DFPT Γ-point phonons, permittivity and Born charges with their ground state (44 atoms, 24 k-points, further k-points of its own for the field's response): 3.5 min on 16 vCPUs (AMD EPYC).", "pydefect, finite-size charge corrections, 13 runs: 2 to 3 s each on 4 vCPUs, summing to 29 s.", "Its runs, timed or not, include those on the perfect crystal, and the semilocal search for the defect's structures."]}}